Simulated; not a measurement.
{"formula": "C14H12Br2O2", "space_group": "P-1", "property": "band gap", "method": {"name": "HSE06, without phonons or spin–orbit coupling, but for the values that name the coupling", "program": "dft", "known_error": ""}, "notes": ["Coordinates of k are in the reciprocal axes of the conventional cell."], "values": {"band_gap_eV": 3.31, "gap_type": "indirect, but nearly direct", "valence_top_at": "zone-boundary point k = (0.5, 0, 0.5)", "conduction_bottom_at": "zone-boundary point k = (0.5, 0.5, 0.5)", "least_direct_gap_eV": 3.34, "least_direct_gap_at": "zone-boundary point k = (0.5, 0, 0.5)", "band_gap_with_spin_orbit_eV": 3.31}, "structure": {"cell": {"a": 8.042, "b": 8.743, "c": 9.597, "alpha": 73.72, "beta": 80.7, "gamma": 72.45}, "sites": [["C", "2i", 0.0182, 0.1808, 0.1709], ["C", "2i", 0.0555, 0.6705, 0.0718], ["C", "2i", 0.0788, 0.2152, 0.8731], ["C", "2i", 0.09, 0.688, 0.9185], ["C", "2i", 0.1545, 0.0604, 0.1185], ["C", "2i", 0.1652, 0.5303, 0.1745], ["C", "2i", 0.1854, 0.0775, 0.9641], ["C", "2i", 0.1829, 0.3592, 0.4142], ["C", "2i", 0.2376, 0.5724, 0.8511], ["C", "2i", 0.2608, 0.9207, 0.21], ["C", "2i", 0.3208, 0.9543, 0.9123], ["C", "2i", 0.3088, 0.4136, 0.4779], ["C", "2i", 0.392, 0.8058, 0.1554], ["C", "2i", 0.4229, 0.8225, 1.0041], ["H", "2i", 0.0045, 0.8331, 0.7124], ["H", "2i", 0.1022, 0.2308, 0.7565], ["H", "2i", 0.0831, 0.3207, 0.4964], ["H", "2i", 0.2259, 0.6007, 0.7344], ["H", "2i", 0.2378, 0.4435, 0.8989], ["H", "2i", 0.2398, 0.5184, 0.5243], ["H", "2i", 0.2508, 0.2593, 0.3614], ["H", "2i", 0.3641, 0.5836, 0.868], ["H", "2i", 0.3722, 0.3112, 0.5641], ["H", "2i", 0.4105, 0.4477, 0.3955], ["H", "2i", 0.4713, 0.7, 0.2279], ["H", "2i", 0.5245, 0.7296, 0.9618], ["O", "2i", 0.0827, 0.4957, 0.308], ["O", "2i", 0.3134, 0.454, 0.1431], ["Br", "2i", 0.2203, 0.8878, 0.4156], ["Br", "2i", 0.362, 0.9662, 0.7094]], "relaxed_in": "r²SCAN+rVV10", "starting_structure": "a measured one from the Crystallography Open Database"}, "ground_state": {"method": "r²SCAN+rVV10", "program": "dft", "energy_above_hull_meV_per_atom": 184, "band_gap_eV": 2.64, "magnetic_order": "none"}, "notes_on_the_results": {"notes": ["Spin–orbit coupling doesn't change the gap in r²SCAN on this structure, and so is taken not to change HSE06's.", "The remaining notes are on the crystal's structure and ground state.", "Its volume ends 7% smaller than in the measured structure from which it began. The calculation leaves out thermal and zero-point expansion."]}, "run_times": {"this_property": ["HSE06 single point with band energies (60 atoms, 18 k-points, bands at 7 k-points): 58 s on 32 vCPUs (Intel Xeon).", "r²SCAN single point, 2 runs (60 atoms): 6 s (18 k-points) and 51 s (75 k-points) on 16 vCPUs.", "r²SCAN single point with band energies, 3 runs (60 atoms, 18 k-points): from 15 s (bands at 30 k-points) to 86 s (bands at 98 k-points) on 16 vCPUs (Intel Xeon), summing to 2.3 min.", "r²SCAN+SOC single point with band energies (60 atoms, 18 k-points, with a search for the band edges over many further k-points): 17 s on 16 vCPUs (AMD EPYC).", "Together these used 88 vCPU-minutes.", "Of these, the runs added for a study of the band edges with spin–orbit coupling (methods run: r²SCAN, r²SCAN+SOC) used 57 vCPU-minutes.", "A calculation may also rest on runs that weren't added for it."]}}